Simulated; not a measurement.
{"formula": "RbSiS3", "space_group": "P-1", "property": "band gap", "method": {"name": "HSE06, without phonons or spin–orbit coupling, but for the values that name the coupling", "program": "dft", "known_error": "In our tests on 150 semiconductors to which it gave 1 to 4 eV, HSE06 missed the measured gap by 0.3 eV on average, and was up to about 1 eV too narrow in ionic ones."}, "notes": ["HSE06's band edges were sought on its k-mesh, at points where the ground state's bands lie at or near their edges, and where its own levels pointed to a narrower gap. So a place that symmetry doesn't fix is usually taken from those bands, and is only rough.", "Coordinates of k are in the reciprocal axes of the conventional cell."], "structure": {"cell": {"a": 6.181, "b": 6.968, "c": 7.108, "alpha": 101.28, "beta": 107.04, "gamma": 113.15}, "sites": [["Rb", "2i", 0.2263, 0.3525, 0.1829], ["Si", "2i", 0.2184, 0.9264, 0.5073], ["S", "2i", 0.1881, 0.637, 0.6001], ["S", "2i", 0.2099, 0.2028, 0.6959], ["S", "2i", 0.3388, 0.928, 0.2544]], "relaxed_in": "r²SCAN+rVV10", "starting_structure": "a calculated one from the Alexandria database"}, "values": {"band_gap_eV": 3.27, "gap_type": "indirect", "valence_top_at": "near k = (0.44, 0.07, −0.5)", "conduction_bottom_at": "zone-boundary point k = (0, 0, 0.5)", "least_direct_gap_eV": 3.59, "least_direct_gap_at": "zone-boundary point k = (0, 0, 0.5)", "band_gap_with_spin_orbit_eV": 3.27}, "ground_state": {"method": "r²SCAN+rVV10", "program": "dft", "energy_above_hull_meV_per_atom": 66, "band_gap_eV": 2.58, "magnetic_order": "none"}, "notes_on_the_results": {"notes": ["Spin–orbit coupling doesn't change the gap in r²SCAN on this structure, and so is taken not to change HSE06's."]}, "run_times": {"this_property": ["HSE06 single point with band energies (10 atoms, 48 k-points, bands at 6 k-points): 11 s on 16 vCPUs (Intel Xeon 6975P-C).", "r²SCAN single point (10 atoms, 48 k-points): 10 s on 4 vCPUs (Intel Xeon).", "r²SCAN single point (10 atoms, 150 k-points): 5 s on 16 vCPUs (AMD EPYC).", "r²SCAN single point with band energies, 2 runs (10 atoms, 48 k-points): 7 s (bands at 155 k-points) and 7 s (bands at 75 k-points) on 16 vCPUs (Intel Xeon).", "r²SCAN single point with band energies, 2 runs (10 atoms, 48 k-points): 12 s (bands at 15 k-points) and 18 s (bands at 46 k-points) on 4 vCPUs (Intel Xeon).", "r²SCAN+SOC single point with band energies (10 atoms, 48 k-points, with a search for the band edges over many further k-points): 6 s on 16 vCPUs (AMD EPYC).", "Together these used 12 vCPU-minutes.", "Of these, the runs added for a study of the band edges with spin–orbit coupling (methods run: r²SCAN, r²SCAN+SOC) used 9.3 vCPU-minutes.", "A calculation may also rest on runs that weren't added for it."]}}